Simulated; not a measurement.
{"formula": "Sr2Os3B5", "space_group": "C2", "property": "orbital make-up of the electronic states", "method": {"name": "r²SCAN, with Löwdin's projections of the states", "program": "our DFT code", "known_error": "In our tests on 61 crystals, our DFT code and VASP agreed within 0.05 eV on a centre and 1 point on a share nine times in ten, but another choice of orbitals often changes a share by 10 to 60% of itself, and typically moves a centre by 0.1 eV, or by 0.3 for an early metal's d and 0.7 for a metal's p."}, "notes": ["Our DFT code projects the states on free atoms' orbitals, made orthogonal by Löwdin's method, and our own script averages over energy, so counts and shares are approximate.", "A shell's centre is the mean energy of the middle 80% of its filled states, over all its element's atoms, and its marks are the means around their 10% and 90% points. Its count includes its share of the bonds, so a formally empty shell has one too.", "Energies are from the Fermi level, and states are counted down to −12 eV, or −17 for B 2p. A shell may have gaps between its marks, so its centre is a mean and needn't be a level. Weight in a distant band can pull a mark far out, and the centre too.", "Densities of states are of both spins, and are converged to about 5%, except beside narrow peaks and in dips. Those at the Fermi level are averaged over about 0.1 eV, so beside a steep edge they take in its tail.", "The rest of the states lies in shells that aren't named, such as most elements' outer s, or in no orbital, as between the atoms. Most metals' empty p shells aren't projected on, so their neighbours' counts and shares take in part of that weight.", "The empty d shell of Sr is projected on for the shares, and not for the counts.", "The d shell of Sr is wide enough to take in part of the neighbours' states, so its weight at the Fermi level can be too high.", "These states are calculated without spin–orbit coupling, which would split Os 5d."], "values": {"filled_shells": {"Os 5d": {"electrons_per_atom": 7.0, "centre_eV": -3.38, "lower_mark_eV": -6.5, "upper_mark_eV": -1.0}, "B 2p": {"electrons_per_atom": 2.6, "centre_eV": -4.31, "lower_mark_eV": -8.3, "upper_mark_eV": -1.5}}, "states_at_the_fermi_level_per_eV_per_atom": 0.34, "mean_states_per_eV_per_atom_in_ranges_from_the_fermi_level": {"−1.5 to 0 eV": 0.38, "−0.3 to 0 eV": 0.31, "0 to 0.3 eV": 0.25, "0 to 1.5 eV": 0.25}, "shares_at_the_fermi_level_percent": {"Os 5d": 46, "B 2p": 24, "Sr 4d": 19, "the rest": 10}, "states_at_the_fermi_level_per_eV_per_atom_of_its_element": {"Sr 4d": 0.32, "Os 5d": 0.52, "B 2p": 0.16}}, "structure": {"cell": {"a": 10.841, "b": 4.087, "c": 7.984, "beta": 124.19}, "sites": [["Sr", "4c", 0.1636, 0, 0.7694], ["Os", "2a", 0, 0.7771, 0], ["Os", "4c", 0.1349, 0.5102, 0.4069], ["B", "2b", 0, 0.5017, 0.5], ["B", "4c", 0.0339, 0.2721, 0.1228], ["B", "4c", 0.1467, 0.9916, 0.3143]], "relaxed_in": "r²SCAN", "starting_structure": "a calculated one, made by putting other elements into a structure from the Materials Project or the Crystallography Open Database and relaxing it with the learned potential PET-OMat"}, "ground_state": {"method": "r²SCAN", "program": "our DFT code", "energy_above_hull_meV_per_atom": 0, "magnetic_order": "none"}, "notes_on_the_results": {"notes": ["Within 1.5 eV of the Fermi level the density of states, per eV and atom and averaged over about 0.1 eV, is highest (0.51) at the lower end of that range. Within 1.5 eV of the Fermi level it is lowest (0.12) at +0.55 eV."]}, "run_times": {"this_property": ["Our DFT code, r²SCAN single point with density of states, 2 runs (10 atoms, 10×10×10 k-mesh, 18×18×18 k-mesh for the density of states): 76 s to 4.3 min each on 16 vCPUs.", "Of these, the runs added for the analysis of the shells (methods run: r²SCAN) used 69 vCPU-minutes.", "Of these, the runs added for the analysis of the Fermi level (methods run: r²SCAN) used 20 vCPU-minutes.", "A calculation may also rest on runs that weren't added for it."]}}